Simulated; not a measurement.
{"step": "W(N(CH3)2)2* → W(CH3NCH2)(N(CH3)2)* + H*", "face": "W(110)", "about": "Part of a network of reactions for the thermal atomic layer deposition of W on itself. The slab was cut from the crystal at rev-vdW-DF2's lattice (a = 3.172 Å), and is 6.7 Å thick, with its lowest 50% of atoms held. In rev-vdW-DF2's tests of this slab with Cl, CO and an adatom, a finer k-mesh than the energies' moved an energy of adsorption by up to 0.04 eV (2.1%), a wider cell (where the site was the same) by 0.010 eV (0.5%), and more held layers by 0.02 eV (0.8%), where the percentages are of those energies' mean size.", "method": "Plane-wave PAW DFT in our DFT code. rev-vdW-DF2 made the structures and vibrations, from starts that learned potentials proposed, and r²SCAN+rVV10, optB88-vdW and RPBE are single points on those structures. optB88-vdW is close kin to rev-vdW-DF2, so their agreement shows little, and RPBE has no dispersion, so it binds large fragments too weakly. A star marks what is adsorbed. Each fragment is alone in its cell on a clean face, where a film that grows is crowded and rough. Energies are electronic, with no zero-point energy unless they say so. The slab is W64, with its lowest 32 atoms held, in a cell of 1.14 nm² by 25 Å, with a dipole correction. Its k-mesh is 3×3 for structures and 3×3 for energies, which are extrapolated from a Gaussian smearing of 0.2 eV. Each energy had a search for lower electronic states. rev-vdW-DF2's also tested for a magnet, and the other methods have spin only where it found one. Wavenumbers are with the slab held still, so by the reduced mass the stretch of a bond to one of its atoms is too low, by up to about half where that atom is much the lighter. Reactants and products are each at their lowest found, and apart, from runs that aren't among those timed here. Atoms count as bonded within 1.22 times the sum of their covalent radii plus 0.1 Å, and hollows of different stacking aren't told apart.", "search": "The learned potential PET-MAD began 18 scans and 40 guesses with the bonds half made, and refined the lowest, which it also tried at 24 other places. Another learned potential climbed from 32 copies of the lowest tops. DFT tried 4 of the lowest paths, and a lower one may exist. Moves between sites and conformers are taken to be faster than the step. One calculator jumped between all these structures, which is the likely cause of any warning on its trajectory's energy.", "known_errors": ["Against 15 barriers of small molecules on Ru, Rh, Ir and NiAl, derived from measurements (three are those of functionals that match molecular beams, one of them RPBE), the mean absolute error was 0.41 eV (46% of the mean size) in rev-vdW-DF2, 0.50 (55%) in r²SCAN+rVV10, 0.35 (39%) in optB88-vdW and 0.16 (18%) in RPBE. On average rev-vdW-DF2 put the 7 from the gas 0.56 eV (77%) too low, the 5 splittings on the surface 0.29 eV (31%) too low and the 3 recombinations 0.28 eV (22%) too high. In rev-vdW-DF2, 29 differences between them of over 0.2 eV (0.87 on average) were 58% off, and 86% had the right sign. So rev-vdW-DF2 missed our pass mark (0.2 eV and 25%, with differences under 50% off and 85% right in sign). RPBE met it. Trends between faces are barely tested. No measured case had a halogen, a precursor or a large ligand, or was on Mo or a silicide.", "In all 26 whole reactions that were checked against tabulated enthalpies (of metal halides, carbonyls and RuO₄), all four methods put the way from the gaseous precursor to the film too far uphill, by a mean 1.6 to 1.9 eV a molecule (47% to 57% of the mean size). Their spread doesn't show this error, and how it's shared among the steps is unknown.", "A random 162 steps were searched again on PET-MAD alone, about three times as hard and from another seed. In rev-vdW-DF2 its top was over 0.1 eV lower (about 14% of a typical barrier) in 24, and that much higher in 11. Only 10 of the lower ones were converged saddles that lead to the products, and those were at most 0.5 eV lower.", "As a test of the program alone, VASP made r²SCAN+rVV10 single points on the same structures for 1099 steps of smaller fragments without spin. Its barriers differed from our DFT code's by a mean 0.004 eV (0.6% of their mean size), and by at most 0.03."], "outcome": "The top is a saddle that was converged on DFT's forces, with a negative curvature along its mode. DFT relaxations from its two sides gave the structures before and after it. Those could stop at 0.05 eV/Å, so either may be a shelf and no true minimum.", "top_above_the_reactants_eV": {"rev-vdW-DF2": 0.94, "r²SCAN+rVV10": 0.96, "optB88-vdW": 1.03, "RPBE": 1.08, "range": "0.14 eV, 14% of their mean size (0.09 eV without RPBE)"}, "reaction_energy_eV": {"rev-vdW-DF2": -0.71, "r²SCAN+rVV10": -0.92, "optB88-vdW": -0.56, "RPBE": -0.54, "range": "0.38 eV, 56% of their mean size (0.36 eV without RPBE)", "signs": "agree"}, "rates": {"about": "By transition-state theory, at kT/h over the highest in free energy of the top and the two sides, with no tunnelling, diffusion or count of equivalent paths. Where two fragments meet, a constant is per site, and is to be multiplied by both coverages. The adsorbate's atoms vibrate harmonically on a rigid slab, with imaginary modes and those under 50 cm⁻¹ raised to that, which understates the entropy of what is loosely bound.", "°C": [200, 300, 400], "forward": {"rev-vdW-DF2_zero_point_change_to_the_top_eV": -0.17, "rev-vdW-DF2_prefactor_over_the_top_at_300_°C_per_s": "5.0e+12", "log10_rate_constant_per_s": {"rev-vdW-DF2": [4.4, 5.9, 7.0], "r²SCAN+rVV10": [4.2, 5.7, 6.8], "optB88-vdW": [3.5, 5.2, 6.3], "RPBE": [2.9, 4.7, 5.9], "range": [1.5, 1.2, 1.1], "range_without_RPBE": [0.9, 0.7, 0.7]}}, "backward": {"rev-vdW-DF2_zero_point_change_to_the_top_eV": 0.01, "rev-vdW-DF2_prefactor_over_the_top_at_300_°C_per_s": "2.2e+13", "log10_rate_constant_per_s": {"rev-vdW-DF2": [-4.4, -1.3, 1.0], "r²SCAN+rVV10": [-6.8, -3.3, -0.8], "optB88-vdW": [-3.7, -0.7, 1.5], "RPBE": [-4.1, -1.0, 1.2], "range": [3.1, 2.6, 2.3], "range_without_RPBE": [3.1, 2.6, 2.3]}}}, "in_rev-vdW-DF2": {"apart": {"W(N(CH3)2)2*": "W to 4 W; N to 1 W (×2)", "W(CH3NCH2)(N(CH3)2)*": "W to 4 W; C to 3 W; H to 1 W; N to 1 W (×2)", "H*": "H to 3 W"}, "along_the_path": {"before": {"eV_against_the_top_on_the_structures_mesh": -0.95, "parting_C11–H14_Å": 1.1, "bonded": "W to 4 W; N to 1 W (×2)"}, "top": {"eV_against_the_top_on_the_structures_mesh": 0.0, "parting_C11–H14_Å": 1.53, "bonded": "W to 4 W; N to 1 W (×2); C to 1 W; H to 2 W"}, "after": {"eV_against_the_top_on_the_structures_mesh": -1.31, "parting_C11–H14_Å": 2.33, "bonded": "W to 4 W; N to 1 W (×2); C to 3 W; H to 3 W"}}, "at_the_top": {"bonds_to_the_slab_Å": {"W1–W(s)": [2.48, 2.55, 2.84, 2.94], "N6–W(s)": [2.23], "C11–W(s)": [2.66], "H14–W(s)": [1.86, 2.06], "N15–W(s)": [2.19]}, "own_bonds_Å": {"W1–N6": 2.13, "C2–N6": 1.48, "N6–C7": 1.48, "W1–N15": 2.15, "C11–N15": 1.46, "N15–C16": 1.48}, "bader_charge_e": -0.86, "bader_charges_e": {"W1": 0.51, "C2": 0.28, "N6": -1.13, "C7": 0.28, "C11": 0.15, "N15": -1.14, "C16": 0.28}, "work_function_eV": {"clean": 5.02, "with_it": 3.73}, "d_band_centre_of_the_bonded_atoms_when_clean_eV": 0.0, "largest_move_of_a_slab_atom_Å": 0.21, "wavenumbers_cm-1": "1058i 81 83 97 102 139 153 164 184 199 232 257 264 269 277 299 322 396 425 499 520 637 727 885 899 986 1006 1057 1077 1079 1089 1112 1153 1172 1178 1365 1369 1389 1393 1406 1411 1417 1420 1426 1430 1619 2843 2867 2871 2924 2925 2926 2927 2980 2986 2994 3001", "structure_Å": "W1 0.00 0.00 1.93; C2 -2.73 0.52 3.16; H3 -2.95 -0.45 2.69; H4 -2.42 0.35 4.21; H5 -3.66 1.13 3.17; N6 -1.67 1.23 2.41; C7 -1.33 2.45 3.19; H8 -2.20 3.14 3.21; H9 -1.07 2.19 4.23; H10 -0.49 2.98 2.72; C11 1.84 -2.67 2.43; H12 1.02 -3.09 3.03; H13 2.81 -2.98 2.83; H14 1.34 -3.73 1.43; N15 1.74 -1.23 2.25; C16 2.76 -0.55 3.09; H17 2.73 0.53 2.91; H18 3.77 -0.91 2.83; H19 2.57 -0.76 4.16; W(s) -1.00 -1.20 0.00; W(s) -1.90 1.45 0.21; W(s) 1.83 -1.11 0.07; W(s) 0.87 1.45 0.03; W(s) 2.66 -3.72 0.12; W(s) -0.11 -3.78 -0.03"}}, "run_times": ["a search for a fragment's poses with the learned potential PET-MAD (83 atoms): 503 s on 16 vCPUs (AMD EPYC).", "a search for a step's saddles with the learned potential PET-MAD (83 atoms): 328 s on 16 vCPUs (AMD EPYC).", "rev-vdW-DF2 search for a saddle and its ends in our DFT code, with the learned potential PET-MAD choosing the steps, 2 runs (83 atoms): 1,813 to 3,453 s each on 16 vCPUs (Intel Xeon).", "rev-vdW-DF2 relaxation of a slab in our DFT code (64 atoms): 78 s on 16 vCPUs (Intel Xeon).", "rev-vdW-DF2 single point on a slab in our DFT code, with a search for lower electronic states, 3 runs (64 to 83 atoms): 122 to 1,167 s each on 16 vCPUs (AMD EPYC, Intel Xeon).", "r²SCAN+rVV10 single point on a slab in our DFT code, with a search for lower electronic states, 2 runs (64 to 83 atoms): 151 to 180 s each on 16 vCPUs (AMD EPYC).", "optB88-vdW single point on a slab in our DFT code, with a search for lower electronic states, 2 runs (64 to 83 atoms): 45 to 75 s each on 16 vCPUs (AMD EPYC).", "RPBE single point on a slab in our DFT code, with a search for lower electronic states, 2 runs (64 to 83 atoms): 29 to 49 s each on 16 vCPUs (AMD EPYC).", "searches for saddles and their ends with a learned potential, and not DFT (83 atoms): 11 s on one shared H100.", "rev-vdW-DF2 force constants of an adsorbate by finite differences in our DFT code, 4 runs (83 atoms): 749 to 2,793 s each on 16 vCPUs (AMD EPYC, Intel Xeon)."]}